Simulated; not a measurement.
{"formula": "CuGaO2", "space_group": "P6_3/mmc", "property": "pair of antisites", "of": {"defect": "Cu and Ga on each other's sites", "charge": 0}, "method": {"name": "r²SCAN supercell, relaxed in a fixed cell", "program": "dft", "known_error": "It wasn't checked against measurement; in our tests larger cells changed it by up to 0.52 eV, and may change it by more where the two atoms aren't neighbours or leave their sites."}, "notes": ["Two nearby atoms of unlike elements, from among Cu and Ga, were exchanged in a supercell of 96 atoms that repeats every 10.3 Å, and all atoms were relaxed in the fixed cell.", "Only the neutral defect was calculated, though in a crystal with a gap a charged one may cost less.", "The remaining notes are on the crystal's structure and ground state.", "r²SCAN puts Cu's and Ag's filled d levels too high, so such a compound's gap is typically 0.8 to 1.5 eV too narrow, and can close."], "values": {"energy_to_exchange_two_nearby_atoms_eV": 3.02}, "structure": {"cell": {"a": 2.966, "c": 11.432}, "sites": [["Cu", "2c", "1/3", "2/3", 0.25], ["Ga", "2a", 0, 0, 0], ["O", "4f", "1/3", "2/3", 0.0882]], "relaxed_in": "r²SCAN", "starting_structure": "a calculated one from the Alexandria database"}, "ground_state": {"method": "r²SCAN", "program": "dft", "energy_above_hull_meV_per_atom": 0, "magnetic_order": "none"}, "notes_on_the_results": {"notes": ["The pair is Cu–Ga (3.33 Å), whose exchange takes 3.02 eV.", "The mean distance to the atoms that were nearest to each site goes from 1.85 to 1.90 Å with Ga on Cu's site (2 O) and from 1.99 to 2.10 Å with Cu on Ga's site (6 O, which end at 1.99 to 2.39 Å). The distances that shorten by 0.4 Å or more, to under 3.6 Å, are 2 Cu–Ga from 2.97 to 2.48 Å and 2 Ga–O from 3.50 to 3.09 Å. One Ga atom moves by 0.6 Å.", "The exchanged atoms' moments: Cu +0.7 μB, against +0.0 on its own site. Each is counted in a sphere whose size follows the atom's shortest bond, so part of a change can come from that. It has a moment of 2.00 μB. The crystal's gap in r²SCAN is 1.31 eV, and the swap leaves 1.0 electrons in it, about 0.3 eV above the valence band, and 2.0 empty states in it, about 0.9 eV above the valence band.", "A learned potential (PET-OMat) gave DFT its first guess. It also pushed the atoms around this pair to look for other minima, and the lowest that it reached in that way led DFT to the form that counts. Also relaxed: the same pair from its first guess, 0.21 eV higher."]}, "run_times": {"this_property": ["The learned potential PET-OMat, relaxations of a supercell with an antisite pair (96 atoms, 1 defect position): 86 s on 16 vCPUs (AMD EPYC).", "r²SCAN relaxation in a fixed cell, 5 runs (96 atoms, 2×2×2 k-mesh): from 51 s (5 steps) to 1.9 min (spin-polarised, 6 steps) on 16 vCPUs (AMD EPYC), summing to 6.7 min.", "r²SCAN single point, 3 runs (96 atoms, spin-polarised): from 53 s (2×2×2 k-mesh) to 4.0 min (3×3×3 k-mesh) on 16 vCPUs (AMD EPYC), summing to 5.9 min.", "r²SCAN single point, 2 runs (8 atoms): 6 s (96 k-points) and 7 s (324 k-points) on 4 vCPUs (AMD EPYC).", "Together these used 3.8 vCPU-hours.", "Its runs, timed or not, include those on the perfect crystal."]}}